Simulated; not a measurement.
{"formula": "La2HfN2Te2", "space_group": "I4/mmm", "property": "refractive index and optical absorption", "method": {"name": "r²SCAN by independent particles, moved to HSE06's gap, without excitons, local fields, phonons or spin–orbit coupling", "program": "dft", "known_error": "In our tests on 54 crystals with direct gaps over 1.2 eV, it missed the refractive index measured below the gap by 3% on average, while Abbe numbers were about a quarter too high, and absorption near the edge was often only half the measured."}, "notes": ["If p, d or f levels of Te form a band edge, spin–orbit coupling mixes them, which can brighten a weak or forbidden transition, though not one that parity forbids, and can shrink the spread between polarisations. r²SCAN misplaces the f levels of La, so the transitions from or to them are unreliable.", "The onsets share the error of HSE06's gap. In our tests on 150 semiconductors to which it gave 1 to 4 eV, HSE06 missed the measured gap by 0.3 eV on average, and was up to about 1 eV too narrow in ionic ones.", "The remaining notes are on the crystal's structure and ground state.", "With spin–orbit coupling a gap in r²SCAN is usually too narrow, so it needn't be nearer the real one than the gap without."], "caution": "Some of these results are doubtful; see the notes after them.", "structure": {"cell": {"a": 4.319, "c": 17.189}, "sites": [["La", "4e", 0, 0, 0.3997], ["Hf", "2a", 0, 0, 0], ["N", "4c", 0, 0.5, 0], ["Te", "4e", 0, 0, 0.1747]], "relaxed_in": "r²SCAN", "starting_structure": "a calculated one from the Alexandria database"}, "values": {"refractive_index_at_long_wavelengths": 3.1, "electronic_permittivity": 9.61, "refractive_index_at_589_nm": 3.66, "refractive_index_at_589_nm_by_polarisation": {"across c": 3.56, "along c": 3.86}, "birefringence_at_long_wavelengths": 0.085, "birefringence_at_589_nm": 0.3, "abbe_number": null, "onset_of_direct_absorption_at_1_per_μm_eV": 1.68, "onset_above_band_gap_eV": 0.44, "onset_of_direct_absorption_at_10_per_μm_eV": 2.23, "direct_absorption_at_589_nm_per_μm": 7.8, "efficiency_of_an_ideal_solar_cell_0.5_μm_thick_by_direct_absorption_percent": 23.4}, "ground_state": {"method": "r²SCAN", "program": "dft", "energy_above_hull_meV_per_atom": 73, "magnetic_order": "none"}, "notes_on_the_results": {"notes": ["Every transition is moved up by 0.32 eV, which makes the least direct gap 1.24 eV, as in HSE06. That is also its band gap.", "The transition across r²SCAN's least direct gap, at Γ, is weak: its Kane energy 2|p|²/m is 0.23 eV, as a mean over polarisations (0.34 across c and 0.00 along c). That is summed over the 3 transitions within about 0.03 eV of the lowest. The first transition at that point whose mean Kane energy is 1 eV or more lies 0.51 eV higher.", "Direct absorption that is under 1 per μm, but can still matter in a thick piece, begins at the least direct gap of 1.24 eV.", "Some polarisation reaches 1 per μm at 1.61 eV, and at 1.76 eV all of them do, a spread of 0.15 eV. By axis, it is first reached at 1.61 eV across c and 1.76 eV along c.", "Up to 8 eV, the mean ε₂, smoothed by 0.1 eV, has a peak of 10 at 3.8 eV.", "Light of 589 nm lies above the direct gap, so the index there is the real part of a complex one, which we haven't tested and which can change fast with the wavelength. The mean index doesn't rise from 656 nm to 486, where it is 3.62 and 3.62, so it has no Abbe number.", "Sunlight (AM1.5G) offers 38.0 mA/cm² above the band gap of 1.24 eV, of which a film 500 nm thick on a mirror, with no reflection at its front, absorbs 27.1. With only the radiative loss of a perfect absorber with that gap, a film's efficiency would be 23.4%.", "Spin–orbit coupling, which is left out, narrows the least direct gap by 0.22 eV, and may move the onsets by as much. The absorption at 589 nm could then be much stronger.", "The remaining notes are on the crystal's structure and ground state.", "Without spin–orbit coupling, a narrow gap in r²SCAN of a compound of Sb, Te, Hg or Tl can be too wide as well as too narrow."]}, "run_times": {"this_property": ["HSE06 single point with band energies (7 atoms, 147 k-points, bands at 1 k-point): 30 s on 16 vCPUs (AMD EPYC).", "r²SCAN single point with independent-particle optics, 2 runs (7 atoms, 243 k-points): 15 s (1 k-point for the optics, 40 empty bands) and 2.1 min (60 empty bands, k·p interpolation between the k-points) on 4 vCPUs (AMD EPYC).", "Together these used 18 vCPU-minutes."]}}